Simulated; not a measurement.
{"formula": "Cu2HgBr6", "space_group": "C2/c", "property": "orbital make-up of the electronic states", "method": {"name": "r²SCAN+U+rVV10 (U = 3 eV on Cu), with Löwdin's projections of the states", "program": "our DFT code", "known_error": "In our tests on eleven compounds of Cr to Ni, VASP's U, which acts on other orbitals than our DFT code's, gave the d states 1 to 9 points more of the valence edge, in one made the lowest empty state another band's, and moved the d states' centre up by up to 0.4 eV and the anion's p down by up to 0.6 in the five where those were compared, while another choice of orbitals often changes a share by 10 to 60% of itself."}, "notes": ["Our DFT code projects the states on free atoms' orbitals, made orthogonal by Löwdin's method, and our own script averages over energy, so counts and shares are approximate.", "A shell's centre is the mean energy of the middle 80% of its filled states, over all its element's atoms, and its marks are the means around their 10% and 90% points. Its count includes its share of the bonds, so a formally empty shell has one too.", "Energies are from the valence-band top, and states are counted down to −12 eV, or −17 for Hg 5d and Br 4p. A shell may have gaps between its marks, so its centre is a mean and needn't be a level. Weight in a distant band can pull a mark far out, and the centre too.", "The U lowers the filled states of the shell that it acts on and raises the empty ones, so these figures depend on its size.", "The shares of the highest filled and the lowest empty state are means over any states that are degenerate with them. Those within 0.3 eV can differ, since a flatter band nearby can outweigh that state.", "The rest of the states lies in shells that aren't named, such as most elements' outer s, or in no orbital, as between the atoms. Most metals' empty p shells aren't projected on, so their neighbours' counts and shares take in part of that weight.", "These states are calculated without spin–orbit coupling, which would split Br 4p and Hg 5d.", "The remaining notes are on the crystal's structure and ground state.", "In our tests on five chlorides and bromides, the gap in r²SCAN with a U was up to 1.5 eV too narrow.", "r²SCAN+U+rVV10 can choose the wrong magnetic order, or give one to a crystal that really has none."], "caution": "The crystal's structure or ground state is in some doubt; see the notes after the results.", "values": {"filled_shells": {"Cu 3d": {"electrons_per_atom": 9.5, "centre_eV": -3.35, "lower_mark_eV": -4.6, "upper_mark_eV": -1.5}, "Hg 5d": {"electrons_per_atom": 10.0, "centre_eV": -5.81, "lower_mark_eV": -6.2, "upper_mark_eV": -4.3}, "Br 4p": {"electrons_per_atom": 5.4, "centre_eV": -1.85, "lower_mark_eV": -4.3, "upper_mark_eV": -0.4}}, "shares_within_0.3_eV_of_the_valence_band_top_percent": {"Br 4p": 88, "Cu 3d": 9, "Hg 5d": 2, "the rest": 1}, "shares_within_0.3_eV_of_the_conduction_band_bottom_percent": {"Br 4p": 54, "Cu 3d": 43, "the rest": 3}, "shares_of_the_highest_filled_state_percent": {"Br 4p": 91, "Cu 3d": 6, "Hg 5d": 2, "the rest": 1}, "shares_of_the_lowest_empty_state_percent": {"Br 4p": 50, "Cu 3d": 47, "the rest": 3}}, "structure": {"cell": {"a": 12.394, "b": 14.573, "c": 5.957, "beta": 111.35}, "sites": [["Cu", "8f", 0.2005, 0.0779, 0.1001], ["Hg", "4e", 0, 0.7023, 0.25], ["Br", "8f", 0.1199, 0.415, 0.5705], ["Br", "8f", 0.1404, 0.2297, 0.1543], ["Br", "8f", 0.1362, 0.0712, 0.6731]], "relaxed_in": "r²SCAN+U+rVV10 (U = 3 eV on Cu)", "starting_structure": "a calculated one from the Alexandria database"}, "ground_state": {"method": "r²SCAN+U+rVV10", "program": "our DFT code", "energy_above_hull_meV_per_atom": 76, "magnetic_order": "antiferromagnetic"}, "notes_on_the_results": {"notes": ["The remaining notes are on the crystal's structure and ground state.", "The crystal's relaxation moved far from the starting structure.", "The electrons with a U may settle in several states, and this is the lowest that a search found in this cell."]}, "run_times": {"this_property": ["Our DFT code, r²SCAN+U+rVV10 single point with density of states (18 atoms, 96 k-points, 360-point k-mesh for the density of states, spin-polarised): 4.8 min on 16 vCPUs (Intel Xeon)."]}}